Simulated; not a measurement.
{"formula": "Lu2GeBr2", "space_group": "R-3m", "property": "relaxed structure and formation energy", "method": {"name": "r²SCAN+rVV10", "program": "dft", "known_error": "On layered crystals in our tests, it missed measured formation enthalpies by 0.08 eV per atom and volumes by 1.9% on average. Its competing phases and elements may have used any of our builds. Put on one zero, their energies agreed within 0.13 meV per atom in nine of ten, but about one magnetic run in fifty ended in another state."}, "notes": ["The hull is built from a list of measured and predicted phases of these elements, in the same method. Most of those were relaxed by a learned potential and then loosely by DFT, which in a few left the potential's cell as it was."], "caution": "Some of these results are doubtful; see the notes after them.", "structure": {"cell": {"a": 4.015, "c": 28.963}, "sites": [["Lu", "6c", 0, 0, 0.3863], ["Ge", "3a", 0, 0, 0], ["Br", "6c", 0, 0, 0.2205]], "relaxed_in": "r²SCAN+rVV10", "before_relaxation": {"source": "a calculated one, made by putting other elements into a structure from the Materials Project or the Crystallography Open Database and relaxing it with the learned potential PET-OMat", "space_group": "R-3m", "cell": {"a": 4.054, "c": 32.039}, "sites": [["Lu", "6c", 0, 0, 0.3814], ["Ge", "3a", 0, 0, 0], ["Br", "6c", 0, 0, 0.2307]]}}, "values": {"formation_energy_eV_per_atom": -1.577, "energy_above_hull_meV_per_atom": 0, "cohesive_energy_eV_per_atom": 4.82, "band_gap_eV": 0.3, "gap_is_direct": false, "least_direct_gap_eV": 0.84, "density_g_per_cm3": 7.18, "volume_Å3_per_atom": 26.95, "magnetic_order": "none", "dimensions_of_bonding": 2, "is_polar": false, "nearest_neighbours_Å": {"Lu–Ge": 2.78, "Lu–Br": 2.9}, "neighbours": {"Lu": "3 Ge at 2.78 Å and 3 Br at 2.90 Å", "Ge": "6 Lu at 2.78 Å [octahedron]", "Br": "3 Lu at 2.90 Å"}, "shortest_distances_of_other_pairs_Å": {"Lu–Lu": 3.84}, "lowest_mixture_of_other_formulas": [{"formula": "LuBr3", "space_group": "C2/m", "share_of_atoms": 0.533, "formation_energy_eV_per_atom": -2.062, "structure_is_by_analogy": true}, {"formula": "Lu4Ge3", "space_group": "I-43d", "share_of_atoms": 0.467, "formation_energy_eV_per_atom": -0.944, "structure_is_by_analogy": true}], "energy_above_that_mixture_meV_per_atom": -37}, "notes_on_the_results": {"notes": ["DFT reaches this structure both by itself and after a learned potential has taken the relaxation's first steps. No distortion of lower symmetry was looked for, except any that an order of spins or orbitals brings, so the crystal may be unstable against one.", "With a gap as narrow as this crystal's, r²SCAN+rVV10 can put the wrong valley lowest, as it does in Ge.", "Through its 3 Br, Lu shares corners with 6 Lu (Lu–Br–Lu 88°). That count leaves out Ge.", "The strongest bonds, judged by their lengths, form layers, and the shortest contact between those is Br–Br at 3.89 Å.", "The formation energy is relative to hcp Lu (ferromagnetic in r²SCAN+rVV10, unlike the real metal; the moments lower that metal by about 25 meV per Lu atom), diamond Ge and solid Br₂.", "Another structure of this formula, one built by analogy with a form of Gd₂GeBr₂, in space group P-3m1, lies 1 meV per atom above the crystal, which counts as a tie, and has nearly the same volume.", "No moments survive from a start with parallel spins.", "The band gap is indirect, from Γ to the zone-boundary point k = (0, 0.5, 1). The least direct gap lies at the zone-boundary point k = (0.5, 0, 0.5). Here k is in the reciprocal axes of the conventional cell.", "In r²SCAN+rVV10, a gap as narrow as this crystal's is often half the real one, or less."]}, "run_times": {"relaxation_and_ground_state": ["r²SCAN+rVV10 single point, 6 runs (5 atoms): from 5 s (100 k-points, spin-polarised, light settings) to 12 s (392 k-points) on 4 vCPUs, summing to 50 s.", "r²SCAN+rVV10 relaxation, 4 runs (5 atoms): from 8 s (100 k-points, 4 steps) to 18 s (392 k-points, 5 steps) on 4 vCPUs, summing to 58 s.", "r²SCAN+rVV10 single point with band energies, 2 runs (5 atoms, 200 k-points): 11 s (bands at 20 k-points) and 14 s (bands at 104 k-points) on 4 vCPUs (Intel Xeon).", "Together these used 8.9 vCPU-minutes."]}}